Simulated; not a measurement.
{"material": "amorphous Er₂Si₂O₇ on 4H-SiC", "family": "amorphous insulators on GaN and silicon carbide", "design": {"channel": "4H-SiC", "host": "Er", "guest": "Si", "share": 0.5, "nitrogen": 0}, "what": "one cell of amorphous Er₂Si₂O₇", "formula": "Er20O70Si20", "method": "Quenched from the melt with the learned potential PET-MAD, which also gave the vibrations, and relaxed with its cell in r²SCAN (our DFT code). The gap with vibrations is from one snapshot, so its difference from the gap at rest is noisy. A gap is at Γ. It passes over one filled level for every 20 anions, and up to as many empty ones that are spread over fewer than ten atoms. The optical permittivity is from r²SCAN in VASP.", "check_against_measurements": {"summary": "Barriers for holes were compared with 18 photoemission values from three groups, mostly of simple oxides on GaN. A change of insulator within one group's values was 0.63 eV off, against 1.03 eV for predicting no change, but among the metal oxides alone it was hardly better than predicting no change. Barriers for electrons failed the same check (1.6 eV off, no better than no change), and oxynitrides, the interface's own dipole and the other properties are unchecked.", "properties": {"barrier for holes": {"bar": "missed, with an error in a change of 0.63 eV, where 0.5 was allowed and predicting no change gives 1.03", "least_change_taken_as_resolved": "0.65 eV"}}, "failed": {"barrier for electrons": "an error in a change of 1.63 eV, against a bar of 0.50 and 1.60 for predicting no change"}}, "known_limit": "Against 12 measured cases on GaN and SiC, ten of this method's conduction edges were within about 0.8 eV, as often high as low. MgO's was about 3 eV too low, and that of an oxide of Al and Ti 1.5 eV too high. So a change in the barrier for electrons between insulators was no better than predicting none. Where our DFT code holds a lanthanide's 4f shell in the core, it uses pslibrary's PAW files with an added f projector. That projector was set by agreement with VASP, so a repeat in VASP isn't wholly independent.", "caveats": ["The learned potential treated Er as Y. DFT has Er with its 4f shell in the core, so the edges leave out any 4f levels.", "By our own rule, a cell is partly crystallised if its cations' strongest Bragg peak is over half a perfect crystal's. Glassy ones have 0.15 to 0.4 of it, and some lie between.", "The hybrid's gaps of these glasses can miss those of real films by about 2 eV either way. Silica's is 9.9 eV against a measured 8.9 (Afanas'ev and Stesmans, 2000), and MgO's barriers on GaN are 2.3 eV for holes and 0.1 for electrons, against a measured 1.2 and 2.8 (Supardan and colleagues, 2019)."], "quench_ps": 13.8, "partly_crystallised": false, "density_g_cm3": 5.753, "optical_permittivity_zz": 3.005, "gap_ev": {"r2scan": 4.826, "hse06": 5.934, "dielectric_dependent_pbe0": 7.494, "dielectric_dependent_pbe0_with_vibrations": 7.311}, "cations": {"Er": {"anions_around": 6.75, "median_bond_angstrom": 2.284}, "Si": {"anions_around": 4.0, "median_bond_angstrom": 1.638}}, "largest_force_left_ev_angstrom": 0.027, "structure_from_learned_potential": {"lattice_angstrom": [[11.475, 0.0, 0.0], [0.0, 11.475, 0.0], [0.0, 0.0, 11.475]], "sites_fractional": [["Er", 0.6942, 0.7933, 0.4159], ["O", 0.9485, 0.5441, 0.8028], ["O", 0.5076, 0.5656, 0.7035], ["Er", 0.7715, 0.2511, 0.6465], ["O", 0.1272, 0.0499, 0.0931], ["O", 0.8061, 0.452, 0.9823], ["O", 0.4311, 0.259, 0.1725], ["Si", 0.5997, 0.672, 0.6858], ["O", 0.9983, 0.8822, 0.1819], ["O", 0.6764, 0.6908, 0.1108], ["O", 0.4294, 0.1094, 0.4056], ["O", 0.7476, 0.6217, 0.3294], ["O", 0.0009, 0.3456, 0.8896], ["O", 0.8972, 0.2385, 0.4892], ["Si", 0.0961, 0.9148, 0.0808], ["Er", 0.6503, 0.3497, 0.9149], ["Si", 0.0859, 0.6565, 0.4707], ["O", 0.3068, 0.6784, 0.6515], ["Er", 0.2726, 0.3797, 0.4886], ["Si", 0.3762, 0.435, 0.9377], ["O", 0.6432, 0.9436, 0.5001], ["Er", 0.6419, 0.0608, 0.8671], ["Er", 0.9337, 0.9856, 0.7972], ["O", 0.5471, 0.5535, 0.236], ["Si", 0.0555, 0.248, 0.8007], ["O", 0.2906, 0.5322, 0.881], ["O", 0.1957, 0.5675, 0.4293], ["O", 0.0118, 0.6765, 0.3554], ["O", 0.879, 0.8004, 0.5357], ["Si", 0.8534, 0.3576, 0.4209], ["Si", 0.3248, 0.3532, 0.1744], ["O", 0.1134, 0.7917, 0.5162], ["O", 0.3362, 0.4522, 0.0762], ["O", 0.7736, 0.3527, 0.3024], ["Er", 0.3685, 0.8632, 0.6533], ["Er", 0.7155, 0.7774, 0.9408], ["O", 0.6391, 0.1421, 0.2266], ["Si", 0.2303, 0.5531, 0.2894], ["O", 0.2392, 0.0197, 0.3226], ["O", 0.7872, 0.9435, 0.8974], ["O", 0.5906, 0.237, 0.772], ["Si", 0.4249, 0.9345, 0.9507], ["Er", 0.4124, 0.2003, 0.7338], ["O", 0.0391, 0.8914, 0.9495], ["O", 0.7941, 0.3804, 0.7785], ["Er", 0.8016, 0.2115, 0.1502], ["Er", 0.614, 0.5093, 0.4224], ["Si", 0.9967, 0.4348, 0.2394], ["Si", 0.8891, 0.4353, 0.8689], ["O", 0.6243, 0.169, 0.5263], ["Er", 0.106, 0.1613, 0.2565], ["O", 0.9168, 0.0859, 0.2369], ["O", 0.3456, 0.842, 0.8769], ["Si", 0.5496, 0.687, 0.1843], ["Si", 0.9974, 0.8763, 0.5214], ["Er", 0.2736, 0.1405, 0.0023], ["O", 0.5349, 0.794, 0.6826], ["Si", 0.6239, 0.0371, 0.596], ["O", 0.5435, 0.3091, 0.3582], ["O", 0.734, 0.057, 0.6865], ["O", 0.8101, 0.8724, 0.2869], ["O", 0.2838, 0.6671, 0.2386], ["O", 0.6332, 0.3404, 0.125], ["O", 0.2981, 0.4582, 0.6589], ["O", 0.1567, 0.2457, 0.4222], ["O", 0.4171, 0.065, 0.882], ["O", 0.3143, 0.4299, 0.2964], ["O", 0.3749, 0.9744, 0.0776], ["O", 0.5624, 0.9012, 0.9468], ["O", 0.1353, 0.1508, 0.863], ["O", 0.7341, 0.1842, 0.9733], ["O", 0.5386, 0.7812, 0.2907], ["Si", 0.3159, 0.0253, 0.4424], ["O", 0.7037, 0.6674, 0.7825], ["O", 0.4321, 0.5321, 0.4944], ["Si", 0.5653, 0.2578, 0.2197], ["Si", 0.3878, 0.5647, 0.6257], ["O", 0.258, 0.0651, 0.5675], ["O", 0.2208, 0.2647, 0.1447], ["O", 0.1153, 0.6801, 0.898], ["O", 0.426, 0.2796, 0.5533], ["O", 0.9365, 0.7831, 0.7838], ["O", 0.3507, 0.3002, 0.8974], ["O", 0.8994, 0.7213, 0.0071], ["O", 0.1206, 0.3067, 0.6875], ["O", 0.97, 0.4303, 0.3814], ["O", 0.766, 0.4148, 0.5197], ["O", 0.501, 0.0323, 0.6668], ["Er", 0.8615, 0.648, 0.6577], ["Er", 0.7237, 0.5024, 0.1606], ["O", 0.9459, 0.1767, 0.7368], ["O", 0.6713, 0.6499, 0.5618], ["O", 0.0386, 0.5924, 0.5883], ["O", 0.1986, 0.8243, 0.1027], ["Er", 0.0687, 0.1565, 0.5625], ["O", 0.9842, 0.3037, 0.1899], ["Er", 0.8957, 0.7053, 0.2146], ["Er", 0.1463, 0.5443, 0.7528], ["Si", 0.5063, 0.2128, 0.4589], ["Er", 0.3508, 0.853, 0.243], ["O", 0.3651, 0.8927, 0.4577], ["O", 0.51, 0.4691, 0.9319], ["O", 0.9927, 0.9614, 0.404], ["O", 0.0153, 0.9733, 0.6221], ["Er", 0.2893, 0.6916, 0.9965], ["O", 0.9115, 0.5229, 0.1733], ["O", 0.4484, 0.7285, 0.0944], ["Si", 0.9963, 0.7534, 0.9097], ["Si", 0.9214, 0.9549, 0.2805], ["O", 0.1239, 0.495, 0.2181]]}, "structure_after_r2scan": {"lattice_angstrom": [[11.179, 0.099, -0.197], [0.099, 11.645, 0.43], [-0.197, 0.43, 11.166]], "sites_fractional": [["Er", 0.6933, 0.8011, 0.422], ["O", 0.9638, 0.5329, 0.8121], ["O", 0.5112, 0.5452, 0.7143], ["Er", 0.7546, 0.2569, 0.6417], ["O", 0.1253, 0.0576, 0.0727], ["O", 0.821, 0.4097, 0.9855], ["O", 0.4202, 0.2418, 0.177], ["Si", 0.6049, 0.6515, 0.7051], ["O", 0.9835, 0.8899, 0.1648], ["O", 0.6786, 0.6993, 0.1113], ["O", 0.4158, 0.1107, 0.4105], ["O", 0.7421, 0.64, 0.3435], ["O", 0.021, 0.3263, 0.8717], ["O", 0.8864, 0.2328, 0.492], ["Si", 0.089, 0.9244, 0.0699], ["Er", 0.6437, 0.3502, 0.8984], ["Si", 0.0828, 0.6531, 0.4645], ["O", 0.3128, 0.677, 0.6568], ["Er", 0.228, 0.3697, 0.5025], ["Si", 0.4203, 0.4699, 0.9545], ["O", 0.6447, 0.9372, 0.522], ["Er", 0.6391, 0.0626, 0.8696], ["Er", 0.913, 0.9727, 0.7752], ["O", 0.5483, 0.559, 0.2334], ["Si", 0.0916, 0.2392, 0.7896], ["O", 0.3208, 0.5604, 0.8915], ["O", 0.1909, 0.5605, 0.4266], ["O", 0.0054, 0.6768, 0.3444], ["O", 0.8778, 0.7902, 0.527], ["Si", 0.8456, 0.3541, 0.4146], ["Si", 0.3211, 0.3496, 0.1801], ["O", 0.1156, 0.7838, 0.5051], ["O", 0.3592, 0.4531, 0.0876], ["O", 0.7658, 0.3588, 0.2894], ["Er", 0.3817, 0.8606, 0.6687], ["Er", 0.6954, 0.7729, 0.9246], ["O", 0.6491, 0.1439, 0.2364], ["Si", 0.2261, 0.5463, 0.2854], ["O", 0.2367, 0.0142, 0.3102], ["O", 0.7763, 0.9309, 0.8905], ["O", 0.5914, 0.2422, 0.7566], ["Si", 0.4252, 0.9421, 0.9596], ["Er", 0.3992, 0.2275, 0.7541], ["O", 0.0328, 0.8933, 0.9364], ["O", 0.8017, 0.3772, 0.7681], ["Er", 0.798, 0.2295, 0.139], ["Er", 0.612, 0.5257, 0.4218], ["Si", 0.9848, 0.4416, 0.2325], ["Si", 0.9031, 0.4155, 0.866], ["O", 0.6094, 0.1675, 0.5295], ["Er", 0.0966, 0.1633, 0.2442], ["O", 0.9123, 0.0917, 0.2161], ["O", 0.3397, 0.863, 0.8788], ["Si", 0.553, 0.6956, 0.1874], ["Si", 0.9961, 0.8673, 0.5101], ["Er", 0.2967, 0.1413, 0.0334], ["O", 0.5446, 0.7717, 0.7351], ["Si", 0.6227, 0.0368, 0.6041], ["O", 0.5315, 0.3079, 0.355], ["O", 0.7434, 0.0655, 0.6886], ["O", 0.7957, 0.8815, 0.2783], ["O", 0.2851, 0.6576, 0.228], ["O", 0.6162, 0.3356, 0.115], ["O", 0.2917, 0.4578, 0.6676], ["O", 0.1462, 0.2302, 0.4114], ["O", 0.4286, 0.082, 0.9004], ["O", 0.3018, 0.4173, 0.3043], ["O", 0.3789, 0.9722, 0.0917], ["O", 0.5635, 0.9063, 0.9579], ["O", 0.2184, 0.1986, 0.8548], ["O", 0.7241, 0.187, 0.9677], ["O", 0.5346, 0.778, 0.2977], ["Si", 0.3102, 0.0156, 0.4394], ["O", 0.7199, 0.6328, 0.7975], ["O", 0.4338, 0.5444, 0.4951], ["Si", 0.5629, 0.2521, 0.2237], ["Si", 0.387, 0.5594, 0.627], ["O", 0.2445, 0.0376, 0.5636], ["O", 0.2107, 0.2753, 0.1362], ["O", 0.1158, 0.6855, 0.9059], ["O", 0.3992, 0.2773, 0.5539], ["O", 0.9314, 0.7767, 0.7748], ["O", 0.4297, 0.3441, 0.8986], ["O", 0.89, 0.7213, 0.0041], ["O", 0.129, 0.2864, 0.6528], ["O", 0.9681, 0.4252, 0.381], ["O", 0.7552, 0.4099, 0.5099], ["O", 0.5074, 0.0211, 0.688], ["Er", 0.8648, 0.6405, 0.6634], ["Er", 0.7013, 0.4998, 0.1299], ["O", 0.9979, 0.1401, 0.7537], ["O", 0.6665, 0.6529, 0.5727], ["O", 0.042, 0.5888, 0.5911], ["O", 0.195, 0.8344, 0.1075], ["Er", 0.0637, 0.1337, 0.555], ["O", 0.9781, 0.3135, 0.1865], ["Er", 0.8704, 0.7109, 0.2092], ["Er", 0.1621, 0.5705, 0.7618], ["Si", 0.4844, 0.2165, 0.462], ["Er", 0.3455, 0.8488, 0.252], ["O", 0.3731, 0.8875, 0.461], ["O", 0.5567, 0.5143, 0.9681], ["O", 0.989, 0.9594, 0.39], ["O", 0.0084, 0.957, 0.612], ["Er", 0.2838, 0.7013, 0.0139], ["O", 0.8878, 0.5321, 0.1712], ["O", 0.4485, 0.7441, 0.0931], ["Si", 0.9902, 0.7556, 0.9102], ["Si", 0.9103, 0.9593, 0.2632], ["O", 0.1133, 0.5032, 0.207]]}, "run_times": ["r²SCAN and HSE06 on the channel's crystal in our DFT code (8 atoms): 8 s on 16 vCPUs (Intel Xeon).", "melt, quench and vibrations of the glass with PET-MAD, 6 runs (110 atoms): 1,765 to 1,879 s each on 4 vCPUs (AMD EPYC).", "r²SCAN relaxation of the glass in our DFT code, 6 runs (110 atoms): 159 to 420 s each on 16 vCPUs (AMD EPYC, Intel Xeon).", "levels of the glass in our DFT code, once with HSE06 and twice with dielectric-dependent PBE0, 6 runs (110 atoms): 327 to 532 s each on 16 vCPUs (AMD EPYC, Intel Xeon).", "melt and quench of the insulator on the channel with PET-MAD, 10 runs (279 atoms): 1,216 to 1,776 s each on 16 vCPUs (AMD EPYC).", "r²SCAN relaxation of the stack in our DFT code, 10 runs (375 atoms): 235 to 571 s each on 16 vCPUs (AMD EPYC, Intel Xeon)."]}